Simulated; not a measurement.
{"formula": "MnFe3Ni6", "space_group": "P2_1/m", "property": "magnetic ground state among collinear orders", "method": {"name": "r²SCAN", "program": "dft", "known_error": "On metals of V to Ni other than oxides and halides in our tests, it told rightly whether a magnet has a net moment or is an antiferromagnet in 82 of 96, made strong magnets' net moments 14% too large on average, and gave moments to 13 of 22 that have no magnetic order. Its competing phases and elements may have used any of our builds. Put on one zero, their energies agreed within 0.13 meV per atom in nine of ten, but about one magnetic run in fifty ended in another state."}, "notes": ["The moments are spins alone, and a site's is that within a sphere whose radius is about 0.4 of its atom's shortest bond.", "A label such as Fe1 counts that element's sites, in the structure's order.", "Moments that are too large can reverse the polarisation's sign, as they do in iron.", "r²SCAN puts the magnetic metals Cr, Fe and Co too low in energy beside many of their compounds, so one that has been made can seem unstable, most of all where that element is among its competing phases.", "In our tests r²SCAN made most magnetic metals' net moments too large, a few by over half. A weak moment can be several times too large, and even a large one may not be real."], "caution": "Some of these results are doubtful; see the notes after them.", "structure": {"cell": {"a": 7.859, "b": 3.584, "c": 7.97, "beta": 90.73}, "sites": [["Mn", "2e", 0.055, 0.25, 0.3893], ["Fe", "2e", 0.25, 0.25, 0.0045], ["Fe", "2e", 0.4446, 0.25, 0.5989], ["Fe", "2e", 0.6523, 0.25, 0.2046], ["Ni", "2e", 0.1476, 0.25, 0.7029], ["Ni", "2e", 0.3548, 0.25, 0.2963], ["Ni", "2e", 0.5492, 0.25, 0.9008], ["Ni", "2e", 0.7488, 0.25, 0.5052], ["Ni", "2e", 0.8457, 0.25, 0.8046], ["Ni", "2e", 0.9491, 0.25, 0.0955]], "relaxed_in": "r²SCAN", "starting_structure": "a calculated one from the Alexandria database"}, "values": {"magnetic_order": "ferromagnetic", "kind_of_order_is_decided_in_this_method": true, "net_moment_μB_per_formula_unit": 16.52, "magnetisation_T": 1.72, "site_moments_μB": {"Mn": 3.54, "Fe1": 3.07, "Fe2": 2.97, "Fe3": 2.99, "Ni1": 0.76, "Ni2": 0.78, "Ni3": 0.79, "Ni4": 0.78, "Ni5": 0.82, "Ni6": 0.75}, "spin_polarisation_at_fermi_level_percent": -47, "list_of_orders": [{"order": "parallel spins", "energy_meV_per_magnetic_atom": 0}, {"order": "spins opposed in none of the Fe2–Fe3 pairs at 2.50 Å, none of the Fe2–Fe2 pairs at 2.55 Å, all of the Mn–Mn pairs at 2.67 Å and none of the Fe2–Mn pairs at 3.47 Å", "energy_meV_per_magnetic_atom": 33}, {"order": "spins opposed in none of the Fe2–Fe3 pairs at 2.50 Å, all of the Fe2–Fe2 pairs at 2.55 Å, all of the Mn–Mn pairs at 2.67 Å and all of the Fe2–Mn pairs at 3.47 Å", "energy_meV_per_magnetic_atom": 44}, {"order": "Fe opposed to Mn (spins opposed in none of the Fe2–Fe3 pairs at 2.50 Å, none of the Fe2–Fe2 pairs at 2.55 Å, none of the Mn–Mn pairs at 2.67 Å and all of the Fe2–Mn pairs at 3.47 Å)", "energy_meV_per_magnetic_atom": 74}, {"order": "spins opposed in all of the Fe2–Fe3 pairs at 2.50 Å, none of the Fe2–Fe2 pairs at 2.55 Å, none of the Mn–Mn pairs at 2.67 Å and all of the Fe2–Mn pairs at 3.47 Å", "energy_meV_per_magnetic_atom": 90}]}, "ground_state": {"method": "r²SCAN", "program": "dft", "energy_above_hull_meV_per_atom": 25}, "notes_on_the_results": {"notes": ["By their coarse meshes of k-points, the list's energies can be several meV off.", "The polarisation is averaged over about 0.1 eV, and is negative since it favours the minority spin.", "This is the lowest state found from 43 collinear starts. The list's distances and energies, per Mn or Fe or Ni atom, are from rougher runs with fewer k-points, on the structure relaxed from parallel spins. With the two compared states relaxed and with the full k-points, the best other state lies 30 meV per Mn or Fe or Ni atom higher. The list leaves out further states, from +51 up."]}}